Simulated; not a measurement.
{"material": "HfO2 with Ba on 6.25% of the cation sites and compensating vacancies on 3.12% of the O sites, as a (111) film at -2% biaxial strain", "wanted": "its permittivity, stiffness and piezoelectric constants", "series": ["HfO2 with n Ba on cation sites and n anion vacancies, in a cell of 32 formula units, as a (111) film at -2% strain: the number n changes", "Fluorite oxides with 2 Ba on cation sites and 2 anion vacancies, in a cell of 32 formula units, as a (111) film at -2% strain: the host changes", "HfO2 with 2 X on cation sites and 2 anion vacancies, in a cell of 32 formula units, as a (111) film at -2% strain: the element X changes", "HfO2 with 2 Ba on cation sites and 2 anion vacancies, in a cell of 32 formula units, as a (111) film: the strain changes"], "method": "Plane-wave PAW DFT in our DFT code, at 0 K, in a neutral periodic cell of 32 formula units, Hf30Ba2O62, with a smooth cutoff centred at 570 eV (510 in HSE06). Structures were searched with the learned potential PET-MAD, and relaxed on the forces of r²SCAN+rVV10. The cations are in one fixed quasi-random arrangement. Vacancies and guest anions are on the lowest sites that a search of each stress-free phase found. The search for the tetragonal phase leans against forms in which Hf and Zr lose their eighth bond, so such a form can lie lower. The film is a bulk cell with no surfaces, whose plane is held at this strain from the same composition's stress-free polar phase (positive is tensile). It can stretch and shear out of that plane. The other phases are clamped to that plane, each in the lowest of the orientations that fit it best. One that wasn't found may last in an orientation that fits less well. Values in r²SCAN, PBEsol and LDA are each relaxed again in that functional, on its own lattice. Gaps are between the last filled and the first empty level on four k-points that include Γ, after a search for lower electronic states, and HSE06's are on the r²SCAN+rVV10 structures. Optical permittivities and Born charges are by perturbation theory, on k-points that our DFT code refines. The ions' harmonic response, the stiffness and the Berry phases are by finite differences on the k-point (¼, ¼, ¼).", "definitions": "Permittivities are relative and at fixed strain, stiffnesses are at fixed field, and piezoelectric constants are the proper ones. All are those of one domain, with no part from moving walls, hopping defects or a change of phase. Axes 1, 2 and 3 are x, y and z, which lie along or near each cell's a, b and c. In the polar phase a is the long axis, and c points along the polarisation as counted from the fluorite structure. The tetragonal phase has a cell like the fluorite's, and its fourfold axis is that of its largest shift, which is usually a. d33f is along the normal of the film, with the plane across it clamped. A mean is a third of the trace. Stiffnesses are the slopes of the stress in the strained state, and C13 is that of σ3. The effective polar frequency is that at which one vibration with all the Born charges' strength would give the ions' part of the permittivity. The shifts are means along axis 3, for a field or a strain along it, and linearity is tested only there. Coordinations are Hoppe's effective ones.", "known_errors": ["Mean errors of r²SCAN+rVV10 against measurements at room temperature, with marks that were set beforehand: monoclinic and polar fluorites' static permittivity, 17% on 4 values (mark 25%); bulk yttria-stabilised zirconia's static permittivity, 21% on 4 values (mark 20%) and 44% on 1 change with doping, which misses; doped tetragonal and cubic films' static permittivity, 41% on 6 values (mark 25%), which misses; yttria-stabilised zirconia's optical permittivity, 9% on 1 value (mark 10%).", "For HfO2 and its alloys alone, the sizes were off by these amounts: static permittivity −31 to +145% (8 values).", "For ZrO2 and its alloys alone, the sizes were off by these amounts: static permittivity −11 to +27% (6 values); optical permittivity +9% (1 value).", "Laboratories differ by up to about half on these permittivities. Stiffnesses, piezoelectric constants, strained films and uncompensated vacancies weren't checked against measurements.", "Against denser k-meshes, in one or two doped cells, the semilocal permittivities, stiffnesses and e33 moved by 0.2% at most, and the shears' e by under 2%, but the one k-point splits tetragonal HfO2's two equal principal values by up to 6%.", "In 16 polar cells VASP, along our DFT code's patterns of shifts, differed on average by 2.9% in the ions' part of ε33, 3.7% in e33 and 0.6% in C33.", "In 3 doped hafnias, the standard deviation between two or three quasi-random arrangements was 0 to 2% in the monoclinic phase's mean static permittivity, 1 to 5% in the polar one's, 18 to 39% in the tetragonal one's and 7 to 43% in e33.", "In 5 doped zirconias, the standard deviation between two or three quasi-random arrangements was 0 to 1% in the monoclinic phase's mean static permittivity, 1 to 10% in the polar one's, 2 to 7% in the tetragonal one's and 3 to 32% in e33."], "phases": {"polar orthorhombic (Pca2₁)": {"mean_static_permittivity": {"r²SCAN+rVV10": 20.8, "r²SCAN": 21.9, "PBEsol": 23.1, "LDA": 20.8}, "static_permittivity_normal_to_the_film": {"r²SCAN+rVV10": 23.3, "r²SCAN": 25.2, "PBEsol": 27.2, "LDA": 22.9}, "static_permittivity_11_22_33": {"r²SCAN+rVV10": [18.9, 20.2, 23.3], "r²SCAN": [19.8, 21.2, 24.8], "PBEsol": [21.0, 22.1, 26.1], "LDA": [19.0, 20.7, 22.9]}, "mean_optical_permittivity": {"r²SCAN+rVV10": 4.71, "r²SCAN": 4.66, "PBEsol": 5.1, "LDA": 5.14}, "e33_C_per_m2": {"r²SCAN+rVV10": -2.16, "r²SCAN": -2.06, "PBEsol": -2.64, "LDA": -2.3}, "e31_C_per_m2": {"r²SCAN+rVV10": -1.46, "r²SCAN": -1.7, "PBEsol": -1.76, "LDA": -1.2}, "e32_C_per_m2": {"r²SCAN+rVV10": -2.14, "r²SCAN": -2.3, "PBEsol": -2.65, "LDA": -2.01}, "e15_C_per_m2": {"r²SCAN+rVV10": -0.33, "r²SCAN": -0.44, "PBEsol": -0.54, "LDA": -0.21}, "e24_C_per_m2": {"r²SCAN+rVV10": 0.47, "r²SCAN": 0.46, "PBEsol": 0.45, "LDA": 0.52}, "d33f_pm_per_V": {"r²SCAN+rVV10": -7.56, "r²SCAN": -12.66, "PBEsol": -19.92, "LDA": -5.77}, "C11_C22_C33_GPa": {"r²SCAN+rVV10": [400, 338, 340], "r²SCAN": [376, 335, 343], "PBEsol": [369, 304, 305], "LDA": [414, 341, 333]}, "C23_C13_C12_GPa": {"r²SCAN+rVV10": [108, 119, 151], "r²SCAN": [102, 109, 137], "PBEsol": [83, 103, 132], "LDA": [113, 133, 166]}, "C44_C55_C66_GPa": {"r²SCAN+rVV10": [96, 90, 118], "r²SCAN": [90, 77, 104], "PBEsol": [85, 74, 99], "LDA": [94, 94, 121]}, "gap_eV": {"r²SCAN+rVV10": 4.38, "r²SCAN": 4.46, "PBEsol": 3.83, "LDA": 3.76, "HSE06": 5.46}, "lattice_constants_A": {"r²SCAN+rVV10": [5.239, 4.972, 5.066], "r²SCAN": [5.257, 4.994, 5.09], "PBEsol": [5.235, 4.978, 5.068], "LDA": [5.187, 4.931, 5.015]}, "what_explains_them_in_r²SCAN+rVV10": {"angles_deg": [88.6, 88.6, 88.6], "volume_per_cation_site_A3": 32.96, "density_g_per_cm3": 10.426, "by_element": {"Ba": {"coordination": 6.7, "bond_A": 2.583, "bader_charge_e": 1.52, "mean_born_charge_e": 2.88, "shift_against_O_pm_per_MV_per_cm": 0.38, "shift_against_O_pm_per_percent_of_strain": -1.51}, "Hf": {"coordination": 6.5, "bond_A": 2.111, "bader_charge_e": 2.71, "mean_born_charge_e": 5.16, "shift_against_O_pm_per_MV_per_cm": 0.8, "shift_against_O_pm_per_percent_of_strain": -1.43}, "O": {"coordination": 3.2, "bond_A": 2.112, "bader_charge_e": -1.36, "mean_born_charge_e": -2.59}}, "mean_stress_in_the_plane_GPa": -8.2, "anions'_mean_polar_shift_A": 0.31, "vacancies'_and_guest_anions'_sites": [{"what": "anion vacancy", "bonded_sites": ["Ba", "Hf", "Hf"], "nearest_dopant_A": 2.0, "nearest_vacancy_A": 6.8}, {"what": "anion vacancy", "bonded_sites": ["Ba", "Hf", "Hf"], "nearest_dopant_A": 2.0, "nearest_vacancy_A": 6.8}], "effective_polar_frequency_per_cm": 308, "ions'_part_of_the_permittivity_33": {"linear": 18.7, "between fields of ±1 MV/cm": 18.7}, "with_the_ions_clamped": {"e33_C_per_m2": 0.53, "C33_GPa": 442}, "ions'_part_of_e33_C_per_m2": {"linear": -2.69, "between strains of ±0.5%": -2.7}}}, "tetragonal (P4₂/nmc)": {"not_found": "It distorted past our own limits for counting it as that phase. It ended 0.42 Å rms from the pure tetragonal phase, with 5 atoms over 0.7 Å from its sites, and 21% of the way to the antipolar phase."}, "monoclinic (P2₁/c)": {"orientation": "It has its long axis (when stress-free) at about 55° to the film's normal, its twofold axis at about 55° to the film's normal and the normal within its acute angle.", "mean_static_permittivity": {"r²SCAN+rVV10": 20.3, "r²SCAN": 20.5, "PBEsol": 20.9}, "static_permittivity_normal_to_the_film": {"r²SCAN+rVV10": 19.9, "r²SCAN": 19.9, "PBEsol": 20.4}, "static_permittivity's_principal_values": {"r²SCAN+rVV10": [15.6, 19.9, 25.5], "r²SCAN": [15.5, 20.1, 26.0], "PBEsol": [16.3, 20.4, 25.9]}, "mean_optical_permittivity": {"r²SCAN+rVV10": 4.53, "r²SCAN": 4.5, "PBEsol": 4.9}, "gap_eV": {"r²SCAN+rVV10": 4.41, "r²SCAN": 4.43, "PBEsol": 3.87, "HSE06": 5.49}, "lattice_constants_A": {"r²SCAN+rVV10": [5.06, 5.328, 5.169], "r²SCAN": [5.075, 5.354, 5.188], "PBEsol": [5.06, 5.331, 5.171]}, "no_value": {"LDA": "It relaxed to a structure nearer to the tetragonal phase. It ended 0.41 Å rms from the pure tetragonal phase, with 6 atoms over 0.7 Å from its sites, and 40% of the way to the monoclinic phase."}, "what_explains_them_in_r²SCAN+rVV10": {"angles_deg": [83.8, 89.4, 86.7], "volume_per_cation_site_A3": 34.58, "density_g_per_cm3": 9.937, "by_element": {"Ba": {"coordination": 6.5, "bond_A": 2.591, "bader_charge_e": 1.54, "mean_born_charge_e": 2.85, "shift_against_O_pm_per_MV_per_cm": 0.95}, "Hf": {"coordination": 6.3, "bond_A": 2.105, "bader_charge_e": 2.71, "mean_born_charge_e": 5.11, "shift_against_O_pm_per_MV_per_cm": 0.89}, "O": {"coordination": 3.1, "bond_A": 2.11, "bader_charge_e": -1.36, "mean_born_charge_e": -2.56}}, "mean_stress_in_the_plane_GPa": -3.8, "vacancies'_and_guest_anions'_sites": [{"what": "anion vacancy", "bonded_sites": ["Ba", "Hf", "Hf"], "nearest_dopant_A": 2.0, "nearest_vacancy_A": 5.6}, {"what": "anion vacancy", "bonded_sites": ["Ba", "Hf", "Hf"], "nearest_dopant_A": 2.0, "nearest_vacancy_A": 5.6}], "effective_polar_frequency_per_cm": 303, "ions'_part_of_the_permittivity_33": {"linear": 20.5, "between fields of ±1 MV/cm": 20.6}}}}, "changes": {"from": "HfO2 with Ba on 6.25% of the cation sites and compensating vacancies on 3.12% of the O sites, as a (111) film at 0% biaxial strain", "the polar phase's static permittivity normal to the film": {"r²SCAN+rVV10": 1.1, "r²SCAN": 1.9, "PBEsol": 3.4, "LDA": 0.6, "methods_agree_on_the_sign": "yes"}, "the polar phase's e33, in C/m²": {"r²SCAN+rVV10": -0.66, "r²SCAN": -0.69, "PBEsol": -1.19, "LDA": -0.66, "methods_agree_on_the_sign": "yes"}, "the polar phase's d33 with its plane clamped, in pm/V": {"r²SCAN+rVV10": -3.69, "r²SCAN": -7.87, "PBEsol": -15.75, "LDA": -2.42, "methods_agree_on_the_sign": "yes"}, "the monoclinic phase's static permittivity normal to the film, with its long axis (when stress-free) at about 55° to the film's normal, its twofold axis at about 55° to the film's normal and the normal within its acute angle": {"r²SCAN+rVV10": -1.2, "r²SCAN": -0.1, "PBEsol": -0.6, "methods_agree_on_the_sign": "too close to tell", "note": "In at least one method the other case's monoclinic cell is far from its pure phase."}}, "r²SCAN+rVV10_structure_of_the_polar_phase": {"cell_A": [[10.476, 0.116, 0.127], [0.131, 9.942, 0.127], [0.131, 0.116, 10.13]], "fractional_positions": {"Ba": "0.0091 0.0412 0.0094; 0.7431 0.5327 0.7609", "Hf": "0.9803 0.9877 0.5034; 0.0199 0.7558 0.7552; 0.0195 0.7531 0.2497; 0.9892 0.4783 0.9995; 0.9808 0.4912 0.4993; 0.0085 0.2562 0.7379; 0.0139 0.2641 0.2736; 0.7671 0.9772 0.7438; 0.7657 0.9899 0.2522; 0.7449 0.7664 0.0221; 0.7330 0.7613 0.4903; 0.7684 0.4862 0.2479; 0.7290 0.2524 0.9986; 0.7294 0.2576 0.5026; 0.4843 0.9855 0.9959; 0.4803 0.9910 0.4962; 0.4997 0.7659 0.7405; 0.5162 0.7553 0.2484; 0.4907 0.4904 0.0035; 0.4848 0.4856 0.4994; 0.5176 0.2523 0.7483; 0.5179 0.2543 0.2502; 0.2574 0.9862 0.7516; 0.2661 0.9823 0.2516; 0.2343 0.7528 0.9982; 0.2281 0.7557 0.4993; 0.2620 0.4845 0.7413; 0.2682 0.4874 0.2471; 0.2555 0.2640 0.9877; 0.2351 0.2555 0.4951", "O": "0.8580 0.8323 0.8689; 0.8776 0.8354 0.6232; 0.8733 0.8523 0.3766; 0.8780 0.8405 0.1351; 0.9618 0.5797 0.8240; 0.8154 0.5869 0.5270; 0.9411 0.5744 0.3009; 0.8143 0.5756 0.0531; 0.8873 0.3163 0.8892; 0.8782 0.3504 0.6218; 0.8672 0.3504 0.3805; 0.8869 0.3392 0.1325; 0.9375 0.0701 0.7577; 0.8032 0.0733 0.5483; 0.9386 0.0828 0.3011; 0.7903 0.0814 0.0732; 0.6168 0.8615 0.8749; 0.6263 0.8902 0.6258; 0.6147 0.8924 0.3736; 0.6279 0.8976 0.1283; 0.5692 0.6552 0.5707; 0.6891 0.6646 0.3033; 0.5733 0.6564 0.0657; 0.6061 0.3703 0.8844; 0.6191 0.3837 0.6203; 0.6206 0.3954 0.3726; 0.6353 0.3898 0.1270; 0.6795 0.1412 0.8211; 0.5612 0.1524 0.5674; 0.6816 0.1599 0.3201; 0.5495 0.1563 0.0687; 0.3669 0.8539 0.8737; 0.3733 0.8531 0.6213; 0.3687 0.8462 0.3750; 0.3873 0.8504 0.1211; 0.4665 0.5874 0.8190; 0.3213 0.5880 0.5675; 0.4348 0.5810 0.3106; 0.3183 0.5807 0.0658; 0.3731 0.3619 0.8672; 0.3780 0.3461 0.6215; 0.3701 0.3507 0.3722; 0.3846 0.3494 0.1222; 0.4243 0.0871 0.8197; 0.3095 0.0850 0.5690; 0.4308 0.0845 0.3173; 0.2958 0.0800 0.0634; 0.1236 0.8809 0.8718; 0.1277 0.8951 0.6238; 0.1171 0.8930 0.3772; 0.1457 0.8729 0.1360; 0.2026 0.6591 0.8119; 0.0672 0.6543 0.5713; 0.1869 0.6544 0.3244; 0.0740 0.6421 0.0726; 0.1293 0.3914 0.8749; 0.1323 0.3890 0.6243; 0.1226 0.3988 0.3746; 0.1310 0.3547 0.1213; 0.1734 0.1541 0.8269; 0.0588 0.1683 0.5395; 0.1854 0.1575 0.3101"}}, "notes_on_the_results": {"doubts": ["In every method the monoclinic cell lies 33 to 38% of the way from the pure phase to the tetragonal phase, so its permittivity can be far from an undistorted one's."]}, "run_times": ["one phase's search with PET-MAD, and its r²SCAN+rVV10 relaxations in our DFT code, 3 runs (94 atoms): 995 to 1,939 s each on 4 vCPUs (AMD EPYC).", "one phase's search with PET-MAD, and its r²SCAN+rVV10 relaxations in our DFT code, 3 runs (94 atoms): 2,187 to 3,590 s each on 8 vCPUs (AMD EPYC).", "one phase's r²SCAN+rVV10 relaxations in our DFT code as a clamped film, with starts and steps from PET-MAD, 3 runs (94 atoms): 317 to 653 s each on 8 vCPUs (AMD EPYC, Intel Xeon).", "r²SCAN+rVV10 relaxations and responses to fields and strains, for 2 phases, in our DFT code (94 atoms): 4,074 s on 16 vCPUs (AMD EPYC 9755).", "the phases relaxed again in r²SCAN, in our DFT code, with steps from PET-MAD (94 atoms): 163 s on 8 vCPUs (AMD EPYC).", "r²SCAN relaxations and responses to fields and strains, for 2 phases, in our DFT code (94 atoms): 1,171 s on 16 vCPUs (AMD EPYC).", "the phases relaxed again in PBEsol, in our DFT code, with steps from PET-MAD (94 atoms): 178 s on 8 vCPUs (Intel Xeon).", "PBEsol relaxations and responses to fields and strains, for 2 phases, in our DFT code (94 atoms): 1,161 s on 16 vCPUs (Intel Xeon).", "the phases relaxed again in LDA, in our DFT code, with steps from PET-MAD (94 atoms): 194 s on 8 vCPUs (AMD EPYC).", "LDA relaxations and responses to fields and strains, for 1 phase, in our DFT code (94 atoms): 746 s on 16 vCPUs (Intel Xeon).", "HSE06 single points in our DFT code, with a search for lower electronic states (94 atoms): 22 s on one H100."]}